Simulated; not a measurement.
{"formula": "Ag3AlSe3", "space_group": "P2_1/c", "property": "electric field gradients and quadrupole couplings", "method": {"name": "r²SCAN+rVV10", "program": "dft", "known_error": "In our tests on 74 crystals, 83 quadrupole couplings of various elements lay typically 10% from the measured ones, and within 25% four times in five, though small ones can be far off."}, "notes": ["The gradients are for atoms at rest. Vzz is the tensor's principal value of largest size. A coupling is the size of eQVzz/h, for the isotope's tabulated quadrupole moment Q (Stone, IAEA, INDC(NDS)-0833, 2021). A site's number counts its element's sites in the structure's order.", "The remaining notes are on the crystal's structure and ground state.", "r²SCAN+rVV10 puts Cu's and Ag's filled d levels too high, so such a compound's gap is typically 0.6 to 1.1 eV too narrow, and can close."], "caution": "Some of these results are doubtful; see the notes after them.", "structure": {"cell": {"a": 6.989, "b": 13.207, "c": 9.906, "beta": 135.26}, "sites": [["Ag", "4e", 0.0217, 0.1722, 0.2798], ["Ag", "4e", 0.1247, 0.1515, 0.0421], ["Ag", "4e", 0.4404, 0.7154, 0.8464], ["Al", "4e", 0.0275, 0.074, 0.6431], ["Se", "4e", 0.1889, 0.5441, 0.7583], ["Se", "4e", 0.2818, 0.5767, 0.2031], ["Se", "4e", 0.3448, 0.2125, 0.8028]], "relaxed_in": "r²SCAN+rVV10", "starting_structure": "a calculated one from the Alexandria database"}, "values": {"sites": {"Ag1": {"Vzz_1e21_V_per_m2": -13.8, "asymmetry": 0.33}, "Ag2": {"Vzz_1e21_V_per_m2": -14.5, "asymmetry": 0.21}, "Ag3": {"Vzz_1e21_V_per_m2": 6.63, "asymmetry": 0.91}, "Al": {"Vzz_1e21_V_per_m2": -1.58, "asymmetry": 0.85, "Vzz_axis": "towards a neighbouring Se", "isotope": "27Al", "quadrupole_coupling_size_MHz": 5.59, "highest_NQR_line_MHz": 1.52}, "Se1": {"Vzz_1e21_V_per_m2": -11.2, "asymmetry": 0.87}, "Se2": {"Vzz_1e21_V_per_m2": 4.8, "asymmetry": 0.99}, "Se3": {"Vzz_1e21_V_per_m2": -5.33, "asymmetry": 0.95}}}, "ground_state": {"method": "r²SCAN+rVV10", "program": "dft", "energy_above_hull_meV_per_atom": 34, "magnetic_order": "none"}, "notes_on_the_results": {"notes": ["By Löwdin's projections, Al's p orbital along the axis of Vzz holds 0.59 electrons, and the two across it 0.56 each on average. These counts move charge from anions to cations, so they compare only between sites with like neighbours, and to about 0.03 electron. In our tests an imbalance of under 0.2 electron followed the gradient poorly.", "Where the asymmetry is near 1, Vzz's sign and axis say little.", "The remaining notes are on the crystal's structure and ground state.", "The crystal's relaxation moved far from the starting structure."]}, "run_times": {"this_property": ["r²SCAN+rVV10 single point with electric field gradients (28 atoms, 64 k-points): 31 s on 16 vCPUs (AMD EPYC).", "r²SCAN+rVV10 single point (28 atoms, 64 k-points): 60 s on 16 vCPUs (AMD EPYC).", "Together these used 24 vCPU-minutes."]}}